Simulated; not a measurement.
{"series": "exchange with a surface group, as the face changes (reaction: Zn(C₂H₅)₂(g) + H* → ZnC₂H₅* + C₂H₆(g); crystal: AlN; cover of the other sites: H)", "what_changes": "the face", "about": "These values are gathered from the members' own records, and the series may have further members that aren't given here. A pair of members is compared in the methods that have both. The methods disagree on it if two put it in opposite orders, each by more than any stated margin, and it's otherwise too close to tell if one is within that margin. Signs are counted likewise. A percentage is null where the mean size is within the margin. Agreement between methods doesn't show that they're right.", "quantities": [{"quantity": "the adsorption energy, in eV", "methods_and_checks": ["Plane-wave PAW DFT on slabs in VASP 6.6.1, with no zero-point terms. A learned potential proposed the structures, r²SCAN+rVV10 converged them, and any other method is a single point on those. This sort of step hasn't been checked against measurements. Where 17 of our saddles' energies from the gas were set against experiments, mostly for small molecules on silicon and metals, r²SCAN+rVV10 was off by 0.38 eV on average (70% of their mean size), and too low in 16. On the same structures the error was 0.30 eV (55%) in rev-vdW-DF2, 0.28 eV (51%) in RPBE. These checks, and any counts of repeated searches, are from calculations in our DFT code, another code. On our DFT code's structures for 81 cases, VASP's barriers and energies differed from that code's by a mean 0.016 eV in r²SCAN+rVV10 (1.4% of their mean size), by 0.009 eV or less in HSE06-D3(BJ) and RPBE (under 1%), and by 0.031 eV in rev-vdW-DF2 (3%). In the 38 quickest of 64 cases that were repeated whole, r²SCAN+rVV10's values differed by a median 0.013 eV (1%). But three of those searches ended with another path or site, and had values up to fourfold, or 1.5 eV, apart. RPBE has no dispersion term, so can put a state that dispersion binds, as it does a large adsorbed molecule, far too high. The methods' agreement is therefore also counted without it."], "members": [{"member": "(000-1), at a surface N atom, with one top atom in four uncovered", "r²SCAN+rVV10": -1.23, "HSE06-D3(BJ)": -1.4, "rev-vdW-DF2": -1.0, "RPBE": 0.06}, {"member": "(0001), at a surface Al atom, with one top atom in four uncovered", "note": "Its own record lists a doubt.", "r²SCAN+rVV10": -1.94, "HSE06-D3(BJ)": -1.99, "rev-vdW-DF2": -1.58, "RPBE": -0.44}], "agreement": {"margin": 0.03, "all methods but RPBE": {"on_each_member's_sign": {"agree": 2, "disagree": 0}, "on_each_pair's_order": {"agree": 1, "disagree": 0}}, "all methods": {"on_each_member's_sign": {"agree": 1, "disagree": 1}, "on_each_pair's_order": {"agree": 1, "disagree": 0}}, "HSE06-D3(BJ) against r²SCAN+rVV10": {"on_each_member's_sign": {"agree": 2, "disagree": 0}, "on_each_pair's_order": {"agree": 1, "disagree": 0}, "mean_difference": -0.11, "mean_absolute_difference_as_percent_of_the_mean_size": 6.9, "mean_absolute_difference_in_changes_between_members_as_percent_of_their_mean_size": 16.9}, "rev-vdW-DF2 against r²SCAN+rVV10": {"on_each_member's_sign": {"agree": 2, "disagree": 0}, "on_each_pair's_order": {"agree": 1, "disagree": 0}, "mean_difference": 0.295, "mean_absolute_difference_as_percent_of_the_mean_size": 18.6, "mean_absolute_difference_in_changes_between_members_as_percent_of_their_mean_size": 18.3}, "RPBE against r²SCAN+rVV10": {"on_each_member's_sign": {"agree": 1, "disagree": 1}, "on_each_pair's_order": {"agree": 1, "disagree": 0}, "mean_difference": 1.4, "mean_absolute_difference_as_percent_of_the_mean_size": 88.0, "mean_absolute_difference_in_changes_between_members_as_percent_of_their_mean_size": 29.6}}}, {"quantity": "the reaction energy, in eV", "methods_and_checks": ["Plane-wave PAW DFT on slabs in VASP 6.6.1, with no zero-point terms. A learned potential proposed the structures, r²SCAN+rVV10 converged them, and any other method is a single point on those. This sort of step hasn't been checked against measurements. Where 17 of our saddles' energies from the gas were set against experiments, mostly for small molecules on silicon and metals, r²SCAN+rVV10 was off by 0.38 eV on average (70% of their mean size), and too low in 16. On the same structures the error was 0.30 eV (55%) in rev-vdW-DF2, 0.28 eV (51%) in RPBE. These checks, and any counts of repeated searches, are from calculations in our DFT code, another code. On our DFT code's structures for 81 cases, VASP's barriers and energies differed from that code's by a mean 0.016 eV in r²SCAN+rVV10 (1.4% of their mean size), by 0.009 eV or less in HSE06-D3(BJ) and RPBE (under 1%), and by 0.031 eV in rev-vdW-DF2 (3%). In the 38 quickest of 64 cases that were repeated whole, r²SCAN+rVV10's values differed by a median 0.013 eV (1%). But three of those searches ended with another path or site, and had values up to fourfold, or 1.5 eV, apart. RPBE has no dispersion term, so can put a state that dispersion binds, as it does a large adsorbed molecule, far too high. The methods' agreement is therefore also counted without it."], "members": [{"member": "(000-1), at a surface N atom, with one top atom in four uncovered", "r²SCAN+rVV10": -1.02, "HSE06-D3(BJ)": -1.11, "rev-vdW-DF2": -0.86, "RPBE": -0.39}, {"member": "(0001), at a surface Al atom, with one top atom in four uncovered", "note": "Its own record lists a doubt.", "r²SCAN+rVV10": -1.14, "HSE06-D3(BJ)": -1.25, "rev-vdW-DF2": -1.08, "RPBE": -0.53}], "agreement": {"margin": 0.03, "all methods but RPBE": {"on_each_member's_sign": {"agree": 2, "disagree": 0}, "on_each_pair's_order": {"agree": 1, "disagree": 0}}, "all methods": {"on_each_member's_sign": {"agree": 2, "disagree": 0}, "on_each_pair's_order": {"agree": 1, "disagree": 0}}, "HSE06-D3(BJ) against r²SCAN+rVV10": {"on_each_member's_sign": {"agree": 2, "disagree": 0}, "on_each_pair's_order": {"agree": 1, "disagree": 0}, "mean_difference": -0.1, "mean_absolute_difference_as_percent_of_the_mean_size": 9.3, "mean_absolute_difference_in_changes_between_members_as_percent_of_their_mean_size": 16.7}, "rev-vdW-DF2 against r²SCAN+rVV10": {"on_each_member's_sign": {"agree": 2, "disagree": 0}, "on_each_pair's_order": {"agree": 1, "disagree": 0}, "mean_difference": 0.11, "mean_absolute_difference_as_percent_of_the_mean_size": 10.2, "mean_absolute_difference_in_changes_between_members_as_percent_of_their_mean_size": 83.3}, "RPBE against r²SCAN+rVV10": {"on_each_member's_sign": {"agree": 2, "disagree": 0}, "on_each_pair's_order": {"agree": 1, "disagree": 0}, "mean_difference": 0.62, "mean_absolute_difference_as_percent_of_the_mean_size": 57.4, "mean_absolute_difference_in_changes_between_members_as_percent_of_their_mean_size": 16.7}}}]}